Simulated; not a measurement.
{"formula": "Ti2Ni2GaSb", "space_group": "I-42d", "property": "point defect", "of": {"defect": "Ga vacancy"}, "method": {"name": "HSE06 supercell at one k-point, with the atoms held where r²SCAN left them after a search in PBEsol, and corrected for its size", "program": "VASP 6.6.1, with our DFT code for the band gap and the permittivities, our DFT code for the step to the valence-band top, and pydefect 0.10.1 for the correction", "known_error": "This sort of defect wasn't checked systematically, but donors' levels deeper than 0.1 eV were 0.3 eV from measured ones on average, and anion vacancies' 0.5 eV. Any check of this hybrid's levels against measurement, here or in the notes, used r²SCAN's step from the supercell's highest filled level to the valence-band top. None was repeated with the hybrid's own step, which is used here. That step is calculated in our DFT code, and is taken to be the same in VASP."}, "notes": ["Charges from +3 to −3 were calculated, in a supercell of 60 atoms whose images lie 10.8 Å apart. There, at one mean-value k-point, away from Γ, VASP relaxed 17 defect structures with PBEsol, and then, with r²SCAN, the best at each charge that the defect held. A relaxation stops, often at its first step in the second functional, once it is predicted to gain under 4 meV more in the first or 8 meV in the second, and that gain is counted. One that runs out of steps may have up to 50 meV left. The size correction (after Kumagai and Oba) uses a static permittivity of 28 to 29 by axis.", "Each charge's spin was chosen at a k-point that splits degenerate levels, and in PBEsol unless another came close there, so a higher one may be the true one.", "The remaining notes are on the crystal's structure and ground state.", "In an intermetallic compound, boride, carbide or silicide of a transition metal, the gap in r²SCAN can be too wide as well as too narrow."], "caution": "Some of these results are doubtful; see the notes after them.", "structure": {"cell": {"a": 5.783, "c": 11.537}, "sites": [["Ti", "8c", 0, 0, 0.2422], ["Ni", "8d", 0.2453, 0.25, 0.125], ["Ga", "4a", 0, 0, 0], ["Sb", "4b", 0, 0, 0.5]], "relaxed_in": "r²SCAN", "starting_structure": "a calculated one from the Open Quantum Materials Database"}, "values": {"host_band_gap_eV": 0.71, "stable_charges": [3, 2, 1, 0], "transition_levels": [{"charges": "+3/+2", "above_valence_band_eV": 0.15, "below_conduction_band_eV": 0.56}, {"charges": "+2/+1", "above_valence_band_eV": 0.27, "below_conduction_band_eV": 0.44}, {"charges": "+1/0", "above_valence_band_eV": 0.35, "below_conduction_band_eV": 0.37}]}, "ground_state": {"method": "r²SCAN", "program": "our DFT code", "energy_above_hull_meV_per_atom": 0, "magnetic_order": "none"}, "notes_on_the_results": {"notes": ["VASP then ran HSE06 on seven of the defect's structures and on the perfect cell, with the atoms held. Those are the states that were stable in r²SCAN or might become so, and the hybrid hasn't tested any other charge. The valence-band top is the perfect cell's highest level, moved by HSE06's own step from its k-point to the true top, and the gap of 0.7 eV is HSE06's by our DFT code. These values leave out spin–orbit coupling, which hardly changes the ground state's gap. The step from the perfect cell's highest filled level to the valence-band top is 0.20 eV, by two HSE06 runs in our DFT code on r²SCAN's structures: the perfect supercell at its one k-point, and the crystal's own cell on a k-mesh. Having only one k-point shifts that level, usually downwards through the exact exchange, and counting the step from it cancels that error.", "As the Fermi level rises through the gap, the defect's charge goes from +3 to +2, then +1, then 0. (+3/+2) lies 0.15 eV above the valence-band top and 0.56 eV below the conduction-band bottom. (+2/+1) lies 0.27 eV above the valence-band top and 0.44 eV below the conduction-band bottom. (+1/0) lies 0.35 eV above the valence-band top and 0.37 eV below the conduction-band bottom. No negative state was found to be stable in the gap (though the crossing (0/−1) lies only 0.03 eV inside the conduction band).", "Counting from the valence-band top, the study from r²SCAN's energies, in the same gap, has (+3/+2) at 0.20 eV; (+2/+1) at 0.30 eV; (+1/0) at 0.41 eV.", "At a charge of +1, with two unpaired electrons and 50% of the atoms' spin on three Ti, its 4 nearest Ni (at first 2.49 Å away) move by under 0.05 Å on average, and its 6 nearest Ti (at first 2.79 to 2.89 Å away) move about 0.05 Å outwards. At a charge of 0, with three unpaired electrons and 71% of the atoms' spin on six Ti, its 4 nearest Ni (at first 2.49 Å away) move by under 0.05 Å on average, and its 6 nearest Ti (at first 2.79 to 2.89 Å away) move by under 0.05 Å on average. At a charge of +2, with one unpaired electron and 36% of the atoms' spin on one Ti, its 4 nearest Ni (at first 2.49 Å away) move about 0.05 Å inwards, and its 6 nearest Ti (at first 2.79 to 2.89 Å away) move about 0.1 Å outwards. At a charge of +3, its 4 nearest Ni (at first 2.49 Å away) move about 0.05 Å inwards, and its 6 nearest Ti (at first 2.79 to 2.89 Å away) move about 0.1 Å outwards.", "That near the valence-band top, and at so high a charge, (+3/+2) and (+2/+1) may not lie in the gap at all, given the error of the correction for the cell's size.", "In r²SCAN another spin lay about as low at a charge of 0. The hybrid wasn't run with that spin, so such a charge may be more stable than it seems here.", "The charges +2 and +1 are stable by 0.06 eV at most, which is within this method's error, so they may not all be stable.", "At least one of VASP's SCFs in the hybrid diverged. Our script discards such an SCF and tries again, with gentler mixing or else by direct minimisation (ALGO = All), which the inputs here may not show. A retry can fail too, or end in an electronic state that isn't the lowest."]}, "run_times": {"this_property": ["Our DFT code, r²SCAN single point (12 atoms, 75 k-points): 10 s on 4 vCPUs (AMD EPYC).", "Our DFT code, HSE06 single point with band energies (12 atoms, 75 k-points, bands at 2 k-points): 1.9 min on 16 vCPUs (AMD EPYC).", "Our DFT code, r²SCAN single point with band energies (12 atoms, 5×5×5 k-mesh, bands at 4 k-points): 13 s on 4 vCPUs (AMD EPYC).", "Our DFT code, r²SCAN DFPT Γ-point phonons, permittivity and Born charges with their ground state (12 atoms, 200 k-points, further k-points of its own for the field's response): 89 s on 16 vCPUs (AMD EPYC).", "pydefect, finite-size charge corrections, 26 runs: 2 to 3 s each on 4 vCPUs (AMD EPYC), summing to 56 s.", "Our DFT code, HSE06 single point of the perfect supercell for the step to the valence-band top (60 atoms, 1 k-point): 33 s on 16 vCPUs (Intel Xeon).", "Our DFT code, HSE06 single point with band edges for the step to the valence-band top (12 atoms, 125 k-points): 47 s on 16 vCPUs (Intel Xeon).", "Its runs, timed or not, include those on the perfect crystal, and the semilocal search for the defect's structures."]}}